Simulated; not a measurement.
{"subject": "A step of wet etching: the Ga–As bond of Ga(OH)₂(H₂O)–AsH₂, attacked in water by water, with 2 further water molecules", "context": "The cluster is a free molecule that stands for one site of GaAs, with no lattice to hold it. A metal starts with at most four neighbours here, fewer than it has in many solids, and so may react far more easily than its film. Its levels include its uptake of water, which is taken to be fast, so they aren't like for like with a nonmetal's. It can take up only the case's own few waters, which it shares with any second metal, so it may still have too few. The etchant is met in rinses and every aqueous bath. Clusters and etchants are crossed systematically, so this needn't be a workable etch, and one step's rate isn't a film's etch rate.", "cluster_smiles": "[OH][Ga:1]([OH])(<-[OH2])[AsH2:2]", "etchant_smiles": "[OH2:3]", "numbered_atoms": "1 is the centre, 2 leaves it, and 3 or an atom like it attacks. Protons on N, O, S and halogens are free to move, so the names are of the starting forms.", "total_charge": 0, "method": {"search": "A learned potential (OrbMol-v2), with a correction for the solvent that we fitted to DFT, searched at random for the complexes, intermediates and saddles, with protons passing directly or by way of the other molecules. It kept only paths on which the named etchant breaks the named bond, though a water may bind the centre too, and which leave the cluster's other bonds whole. So an attack by another of the molecules, on another bond or on a capping group may be faster. Most of that search ran on a quicker network that we taught to copy the potential, which then refined the lowest. A second search tried more of the waters on each metal, and other ways of sharing them and their protons, at the minima and saddles of the likelier paths, and a third did so again at those that then seemed to decide the barrier. DFT converged those that seemed clearly lower, and ωB97M-V chose among them. B3LYP-D4 binds each of a metal's ligands about 10 kJ/mol more weakly than ωB97M-V. That, and its liking for H₃O⁺, were then allowed for in choosing those forms, the paths and the side wells. All structures are closed shells, so no path by way of radicals, or of the solid's own electrons and holes, was searched.", "structures_and_vibrations": "B3LYP-D4 in PySCF, in a C-PCM continuum of water with SMD's radii (but at least 2 Å for metals), then converged the lowest candidates, followed each saddle downhill to both its ends by relaxations in short steps, and gave the vibrations, by differences of its forces. Its basis is def2-SVP on H to F, and def2-TZVP on heavier atoms without the main groups' f functions, with diffuse functions on N, chalcogens and halogens. Every structure, vibration and energy here is from DFT or beyond. ", "energies": "Final energies are single points by PySCF, in the def2-TZVPD basis with density fitting, in SMD's continuum of water at 25 °C, with SMD18's radii for Br and I and at least 2 Å for each metal. Elements past Kr have def2's scalar-relativistic core potentials, and there is no other relativity, no spin–orbit coupling and no counterpoise correction. The second continuum is C-PCM, with 1.2 times the van der Waals radii (1.32 Å for H, and at least 2.4 Å for metals) and no surface tensions. The values in a vacuum are on the same structures. There most ions with two or more negative charges don't bind their last electrons, which only the basis holds in. CCSD(T) is a composite estimate of its basis limit in a vacuum, with ωB97M-V's solvation energy added: Hartree–Fock in quadruple zeta, MP2's correlation extrapolated from triple and quadruple zeta (both by PySCF), and Psi4's DLPNO-CCSD(T) less its local MP2 in triple zeta, with its normal cut-offs, but for a tight one on pairs and looser ones on triples. The bases are jun-cc-pV(n+d)Z for H, B to F and Al to Cl, cc-pwCVnZ for the d block, and aug-cc-pwCVnZ less its highest diffuse shell for the heavier p block, with core potentials from Cu on. The d block's outer cores and the heavier p block's d shells are correlated, and other cores are frozen. On 14 small reactions of ours, the local approximation was 0.014 eV (0.6% of their mean size) from canonical CCSD(T) on average, and at most 0.04 eV (3%), and bound every complex a little too weakly.", "charges_and_bond_orders": "Charges, Wiberg's bond orders (both in intrinsic atomic orbitals) and frontier levels are ωB97M-V's in SMD. Atoms are numbered by their lines in that point's own structure, and angles are in degrees.", "free_energies": "A free energy adds to each method's energy the zero-point and thermal terms of a rigid rotor and harmonic oscillator, with Grimme's free-rotor entropy for soft modes, at 1 mol/L. Each state is the lowest arrangement that was found for it, with no symmetry number or entropy of conformers, so values are for one bond. Changes of conformer and of hydrogen bonds, the moves of protons away from an intermediate's centre or within the reactants' and products' complexes, and a metal's uptake of water are all taken to be fast.", "barriers_and_rates": "The barrier is the largest rise in free energy along the path, from the separate reactants, their complex, or any intermediate that is reached before that rise's top. B3LYP-D4, with estimated thermal terms, judges which minima off the path are so reached. But where such a minimum seemed deep enough to raise the barrier, and its way in lay within about 30 kJ/mol of that top, ωB97M-V at 25 °C settles it for all methods. Every method's barrier is along the path that is lowest by ωB97M-V, which needn't be its own lowest. Rates are Eyring's, with no tunnelling or recrossing. The continuum is that of pure water at 25 °C at every temperature, which is a rough stand-in for a hot or concentrated bath, and its own entropy is counted in the energy. Bringing molecules together costs a gas's entropy here, so a barrier from the separate reactants probably grows too fast with temperature, by roughly 15 kJ/mol in 100 K, and these rates give no reliable activation energy."}, "known_errors": "These calculations missed their check against measurements, in every method. On 31 measured rates of molecules in water, ωB97M-V's barriers are 13 kJ/mol (17%) off on average, which is over a hundredfold in rate. It orders 49 of 53 clearly different pairs of molecules' rates rightly, but its differences are about as far off as the measured ones are large. Against 19 etch rates of Si, Ge and their compounds, each taken as one site's barrier, it's 27 kJ/mol (30%) off, and orders only 16 of 21 clear pairs rightly, so it doesn't predict selectivities. Its 22 activation energies are 30 kJ/mol (51%) too low on average. No molecule tested an oxidation, fluoride's attack on Si, or any bond of Si or Ge but Si–O, and nothing tested HfO₂, ZrO₂, a low-k film or any III–V compound but AlN. For metals, ωB97M-V's barriers are 15 kJ/mol (29%) too low on average for eight exchanges on dissolved Al and Ga. Against nine etch rates of metals' oxides they are 44 (54%) too low, and order only 8 of 14 clear pairs rightly. In our own tests, three new searches in place of the one, with an earlier and less thorough way of following them up, moved 102 barriers by 4 kJ/mol (6%) on average, 13 of them by over 10, and by at most 26. Converging and vibrating the structures again in a triple-zeta basis on every atom moved 21 smaller cases' barriers by 1.2 kJ/mol (1.4%) on average, and by at most 4. The forces leave out the grid's response. Adding it, on a finer grid, moved 34 structures' free energies by 0.3 kJ/mol on average (0.4% of a typical barrier), and by at most 3.", "separate_reactants": {"about": "The zero of every level is the cluster alone at 1 mol/L, and the etchant together with its waters at 18.4 mol/L, which is pure water's 55.3 shared among such clusters, each in the continuum. Its metal has taken up no more water there, so the other levels include any that it then binds.", "cluster": {"centre": "Ga2", "centre's_charge": 1.08, "centre's_neighbours": [{"atoms": "Ga2–As5", "group": "AsH₂, which leaves", "length_ang": 2.428, "bond_order": 0.95, "charge": -0.14}, {"atoms": "Ga2–O1", "group": "OH", "length_ang": 1.856, "bond_order": 0.68, "charge": -0.94, "hydrogen_bonds_accepted": 0, "angle_from_the_leaving_atom": 122}, {"atoms": "Ga2–O3", "group": "OH₂", "length_ang": 2.097, "bond_order": 0.33, "charge": -0.68, "hydrogen_bonds_accepted": 0, "angle_from_the_leaving_atom": 106}, {"atoms": "Ga2–O4", "group": "OH", "length_ang": 1.854, "bond_order": 0.68, "charge": -0.94, "hydrogen_bonds_accepted": 0, "angle_from_the_leaving_atom": 123}], "highest_filled_eV": -8.891, "lowest_empty_eV": 0.555}, "etchant_with_its_waters": {"molecules": "3 H₂O", "highest_filled_eV": -11.383}}, "mechanism": "hydrolysis, in which the metal's uptake of water isn't counted as a step of its own", "lowest_path_found": [{"point": "the reactants' complex", "molecules": "AsGaH₆O₃ + 3 H₂O", "free_energy_at_25_C_kJ_per_mol": {"ωB97M-V": 1.3, "PBE0-D3(BJ)": -9.1, "r²SCAN-D4": -12.0, "LC-ωPBE-D3(BJ)": 1.2, "ωB97M-V in C-PCM": -11.4}, "energy_without_thermal_terms_by_ωB97M-V_kJ_per_mol": -61.3, "centre": "Ga2", "centre's_charge": 1.08, "centre's_neighbours": [{"atoms": "Ga2–As5", "group": "AsH₂, which leaves", "length_ang": 2.427, "bond_order": 0.97, "charge": -0.13}, {"atoms": "Ga2–O1", "group": "OH", "length_ang": 1.873, "bond_order": 0.64, "charge": -0.89, "hydrogen_bonds_accepted": 1, "angle_from_the_leaving_atom": 119}, {"atoms": "Ga2–O3", "group": "OH", "length_ang": 1.87, "bond_order": 0.64, "charge": -0.89, "hydrogen_bonds_accepted": 1, "angle_from_the_leaving_atom": 121}, {"atoms": "Ga2–O4", "group": "OH₂", "length_ang": 2.019, "bond_order": 0.4, "charge": -0.71, "hydrogen_bonds_accepted": 0, "angle_from_the_leaving_atom": 110}]}, {"point": "saddle 1", "what": "Between the two ends of its descents, H19 moves from O8 to As5.", "unstable_mode_per_cm": "1095i", "that_mode_mostly_changes": ["O8–H19", "As5–H19"], "free_energy_at_25_C_kJ_per_mol": {"ωB97M-V": 80.6, "PBE0-D3(BJ)": 60.2, "r²SCAN-D4": 54.5, "LC-ωPBE-D3(BJ)": 65.0, "ωB97M-V in C-PCM": 80.3}, "energy_without_thermal_terms_by_ωB97M-V_kJ_per_mol": 29.4, "centre": "Ga2", "centre's_charge": 1.14, "centre's_neighbours": [{"atoms": "Ga2–As5", "group": "AsH₃, which leaves", "length_ang": 2.445, "bond_order": 0.78, "charge": 0.1}, {"atoms": "Ga2–O1", "group": "OH", "length_ang": 1.881, "bond_order": 0.6, "charge": -0.9, "hydrogen_bonds_accepted": 1, "angle_from_the_leaving_atom": 109}, {"atoms": "Ga2–O3", "group": "OH", "length_ang": 1.881, "bond_order": 0.61, "charge": -0.9, "hydrogen_bonds_accepted": 1, "angle_from_the_leaving_atom": 103}, {"atoms": "Ga2–O4", "group": "OH", "length_ang": 1.861, "bond_order": 0.68, "charge": -0.94, "hydrogen_bonds_accepted": 0, "angle_from_the_leaving_atom": 120}], "other_changing_bonds": [{"atoms": "As5–H19", "length_ang": 1.702, "bond_order": 0.62}, {"atoms": "O8–H19", "length_ang": 1.343, "bond_order": 0.31}]}, {"point": "intermediate 1", "what": "an intermediate with the bond whole, and no new group other than water on the metal", "molecules": "AsGaH₆O₃ + 3 H₂O", "free_energy_at_25_C_kJ_per_mol": {"ωB97M-V": 31.6, "PBE0-D3(BJ)": 27.3, "r²SCAN-D4": 24.9, "LC-ωPBE-D3(BJ)": 16.5, "ωB97M-V in C-PCM": 51.2}, "energy_without_thermal_terms_by_ωB97M-V_kJ_per_mol": -16.3, "centre": "Ga2", "centre's_charge": 1.21, "centre's_neighbours": [{"atoms": "Ga2–As5", "group": "AsH₃, which leaves", "length_ang": 2.494, "bond_order": 0.67, "charge": 0.39}, {"atoms": "Ga2–O1", "group": "OH", "length_ang": 1.865, "bond_order": 0.62, "charge": -0.86, "hydrogen_bonds_accepted": 2, "angle_from_the_leaving_atom": 101}, {"atoms": "Ga2–O3", "group": "OH", "length_ang": 1.844, "bond_order": 0.71, "charge": -0.93, "hydrogen_bonds_accepted": 0, "angle_from_the_leaving_atom": 112}, {"atoms": "Ga2–O4", "group": "OH", "length_ang": 1.857, "bond_order": 0.64, "charge": -0.89, "hydrogen_bonds_accepted": 1, "angle_from_the_leaving_atom": 109}]}, {"point": "saddle 2", "what": "Between the two ends of its descents, Ga2–As5 breaks.", "unstable_mode_per_cm": "31i", "that_mode_mostly_changes": ["Ga2–As5"], "free_energy_at_25_C_kJ_per_mol": {"ωB97M-V": 25.7, "PBE0-D3(BJ)": 31.1, "r²SCAN-D4": 20.3, "LC-ωPBE-D3(BJ)": 24.2, "ωB97M-V in C-PCM": 30.1}, "energy_without_thermal_terms_by_ωB97M-V_kJ_per_mol": -25.0, "note": "By ωB97M-V, with the thermal terms, it lies under a neighbouring minimum, and so is no barrier from that side.", "centre": "Ga2", "centre's_charge": 1.28, "centre's_neighbours": [{"atoms": "Ga2–As5", "group": "AsH₃, which leaves", "length_ang": 3.116, "bond_order": 0.25, "charge": 0.21}, {"atoms": "Ga2–O1", "group": "OH", "length_ang": 1.858, "bond_order": 0.63, "charge": -0.9, "hydrogen_bonds_accepted": 1, "angle_from_the_leaving_atom": 84}, {"atoms": "Ga2–O3", "group": "OH", "length_ang": 1.84, "bond_order": 0.7, "charge": -0.93, "hydrogen_bonds_accepted": 0, "angle_from_the_leaving_atom": 87}, {"atoms": "Ga2–O4", "group": "OH₂", "length_ang": 2.035, "bond_order": 0.38, "charge": -0.7, "hydrogen_bonds_accepted": 0, "angle_from_the_leaving_atom": 178}, {"atoms": "Ga2–O8", "group": "OH", "length_ang": 1.854, "bond_order": 0.64, "charge": -0.9, "hydrogen_bonds_accepted": 1, "angle_from_the_leaving_atom": 82}]}, {"point": "the products' complex", "molecules": "GaH₅O₄ + AsH₃ + 2 H₂O", "free_energy_at_25_C_kJ_per_mol": {"ωB97M-V": 10.5, "PBE0-D3(BJ)": 11.4, "r²SCAN-D4": 2.8, "LC-ωPBE-D3(BJ)": 7.3, "ωB97M-V in C-PCM": 12.7}, "energy_without_thermal_terms_by_ωB97M-V_kJ_per_mol": -36.5, "centre": "Ga2", "centre's_charge": 1.37, "centre's_neighbours": [{"atoms": "Ga2–As5", "group": "AsH₃, which leaves", "length_ang": 3.958, "bond_order": 0, "charge": 0.13}, {"atoms": "Ga2–O1", "group": "OH", "length_ang": 1.836, "bond_order": 0.7, "charge": -0.94, "hydrogen_bonds_accepted": 0}, {"atoms": "Ga2–O3", "group": "OH", "length_ang": 1.848, "bond_order": 0.65, "charge": -0.89, "hydrogen_bonds_accepted": 1}, {"atoms": "Ga2–O4", "group": "OH", "length_ang": 1.835, "bond_order": 0.7, "charge": -0.94, "hydrogen_bonds_accepted": 0}, {"atoms": "Ga2–O6", "group": "OH₂", "length_ang": 1.981, "bond_order": 0.41, "charge": -0.71, "hydrogen_bonds_accepted": 0}]}], "barrier": {"at_25_C_kJ_per_mol": {"ωB97M-V": 80.6, "PBE0-D3(BJ)": 69.3, "r²SCAN-D4": 66.4, "LC-ωPBE-D3(BJ)": 65.0, "ωB97M-V in C-PCM": 91.6}, "range_over_the_methods_kJ_per_mol": 26.6, "that_range_as_percent_of_ωB97M-V's_barrier": 33, "by_ωB97M-V_it_runs": "from the separate reactants to saddle 1", "its_parts_by_ωB97M-V_kJ_per_mol": {"energy_in_a_vacuum": -40.3, "the_continuum": 69.7, "zero_point_energy": -1.1, "thermal_enthalpy": -6.9, "minus_T_times_entropy": 59.2}, "the_same_rise_by_the_structures'_B3LYP-D4_kJ_per_mol": 61.2}, "rates": [{"celsius": 25, "barrier_by_ωB97M-V_kJ_per_mol": 80.6, "log10_of_the_rate_per_second_in_pure_water": {"ωB97M-V": -1.3, "PBE0-D3(BJ)": 0.6, "r²SCAN-D4": 1.2, "LC-ωPBE-D3(BJ)": 1.4, "ωB97M-V in C-PCM": -3.3}}, {"celsius": 80, "barrier_by_ωB97M-V_kJ_per_mol": 91.3, "log10_of_the_rate_per_second_in_pure_water": {"ωB97M-V": -0.6, "PBE0-D3(BJ)": 2.4, "r²SCAN-D4": 3.0, "LC-ωPBE-D3(BJ)": 1.7, "ωB97M-V in C-PCM": -0.8}}, {"celsius": 160, "barrier_by_ωB97M-V_kJ_per_mol": 106.8, "log10_of_the_rate_per_second_in_pure_water": {"ωB97M-V": 0.1, "PBE0-D3(BJ)": 2.5, "r²SCAN-D4": 3.2, "LC-ωPBE-D3(BJ)": 2.0, "ωB97M-V in C-PCM": 0.1}}], "net_reaction": {"about": "That bond's reaction with the neutral reagent, between separate molecules in the continuum with no explicit water, each at 1 mol/L but for water, which is pure. Against eight measured equilibria, ωB97M-V's net reactions are 28 kJ/mol (109%) too favourable for the four in which HF replaces a borate's OH, and 6 (47%) off on average for the rest.", "smiles": "O + [OH][Ga]([OH])(<-[OH2])[AsH2] >> [AsH3] + [OH][Ga]([OH])([OH])<-[OH2]", "free_energy_at_25_C_kJ_per_mol": {"ωB97M-V": -3.9, "PBE0-D3(BJ)": 5.7, "r²SCAN-D4": -3.4, "LC-ωPBE-D3(BJ)": -3.9, "CCSD(T)": -2.5, "ωB97M-V in C-PCM": -4.3}, "energy_without_thermal_terms_by_ωB97M-V_kJ_per_mol": 14.1}, "starts_in_the_search": 10544, "series": ["Ga(OH)₂(H₂O) bound to an element of group V, in which what changes is the group that leaves", "M(OH)₂(H₂O)–AsH₂, in which what changes is the element M", "Ga(OH)₂(H₂O)–AsH₂ with each etchant"], "structures_ang": {"the separate cluster": ["O 1.204 1.830 0.206", "Ga 0.105 0.478 -0.433", "O -0.895 -0.061 1.330", "O -1.271 1.436 -1.225", "As 0.986 -1.588 -1.354", "H 2.050 1.479 0.519", "H -0.441 -0.756 1.840", "H -1.039 0.674 1.952", "H -1.886 0.853 -1.692", "H 1.527 -2.030 0.004", "H -0.340 -2.316 -1.146"], "the reactants' complex": ["O 1.194 1.135 0.868", "Ga -0.661 1.152 0.610", "O -1.206 -0.383 1.526", "O -0.841 0.451 -1.276", "As -1.877 3.239 0.849", "O -0.577 -2.811 0.597", "O 0.570 -1.673 -1.604", "O 2.784 -0.477 -0.549", "H 1.559 2.032 0.843", "H -2.153 -0.359 1.727", "H -0.630 1.104 -1.964", "H -0.278 -0.388 -1.468", "H -1.221 3.829 -0.398", "H -3.070 2.706 0.059", "H -0.810 -1.921 0.990", "H 0.046 -3.210 1.222", "H 0.207 -2.201 -0.848", "H 1.445 -1.345 -1.275", "H 2.225 0.130 0.015", "H 3.295 -1.011 0.077"], "saddle 1": ["O 1.800 1.023 -0.521", "Ga -0.009 1.423 -0.844", "O -0.763 1.723 0.853", "O -0.023 2.942 -1.918", "As -1.148 -0.607 -1.592", "O 2.149 -1.492 0.345", "O -1.327 -0.453 2.302", "O -0.353 -2.370 0.711", "H 2.345 1.172 -1.308", "H -0.311 2.432 1.334", "H -0.898 3.087 -2.308", "H 2.045 -0.547 0.030", "H -0.689 -0.962 -2.979", "H -2.605 -0.332 -1.839", "H 2.694 -1.437 1.144", "H 0.614 -2.115 0.632", "H -1.090 0.382 1.802", "H -0.898 -0.367 3.166", "H -0.819 -1.776 -0.400", "H -0.715 -1.726 1.390"], "intermediate 1": ["O -0.978 -0.216 -1.325", "Ga -0.191 -1.336 -0.058", "O 0.055 -3.091 -0.571", "O -1.199 -1.277 1.501", "As 1.975 -0.167 0.346", "O -1.185 2.266 -0.085", "O 0.871 0.759 -3.079", "O -0.952 1.210 2.528", "H -1.787 -0.589 -1.707", "H 0.616 -3.157 -1.358", "H -1.072 0.271 2.223", "H -0.936 -1.970 2.126", "H 3.079 -0.479 -0.617", "H 1.908 1.328 0.305", "H -1.156 1.414 -0.577", "H 2.609 -0.439 1.676", "H 0.999 1.678 -2.801", "H 0.182 0.408 -2.461", "H -1.727 1.400 3.077", "H -1.113 1.988 0.854"], "saddle 2": ["O -0.487 0.332 1.313", "Ga 0.781 -0.386 0.160", "O 1.563 -2.004 0.552", "O 2.321 0.707 0.918", "As -1.630 -2.024 -0.943", "O -1.588 1.429 -2.197", "O 0.924 2.240 2.551", "O 0.802 0.262 -1.578", "H -1.361 0.387 0.898", "H 1.000 -2.741 0.271", "H 0.195 1.681 2.171", "H 3.003 0.179 1.365", "H -2.195 -3.232 -0.214", "H -1.660 -2.669 -2.318", "H -2.243 0.744 -1.991", "H -2.971 -1.325 -1.096", "H 1.978 1.376 1.586", "H 0.764 3.137 2.221", "H -0.719 1.007 -1.974", "H 1.522 0.900 -1.695"], "the products' complex": ["O -1.897 0.595 -2.073", "Ga -0.197 0.505 -1.382", "O 0.071 1.719 -0.015", "O 1.277 0.619 -2.469", "As -2.586 -0.587 1.579", "O -0.082 -1.303 -0.581", "O 2.337 1.054 1.278", "O 2.194 -1.558 0.617", "H -2.037 -0.069 -2.764", "H -0.664 1.710 0.617", "H 2.896 -1.792 -0.010", "H 1.151 0.143 -3.304", "H -4.063 -0.602 1.213", "H -2.521 0.930 1.696", "H -2.838 -0.799 3.066", "H -0.783 -1.409 0.102", "H 3.060 1.554 0.870", "H 1.511 1.358 0.810", "H 0.812 -1.462 -0.113", "H 2.360 -0.606 0.862"]}, "run_times": ["search by a learned potential (OrbMol-v2) plus a model of solvation, 6 runs (9 to 20 atoms): 87 to 926 s each on 16 vCPUs (AMD EPYC, Intel Xeon).", "convergence of saddles, with the descents to their ends, by B3LYP-D4 in C-PCM water, in PySCF, 2 runs (20 atoms): 461 to 494 s each on 8 vCPUs (Intel Xeon).", "relaxation of the lowest candidates by B3LYP-D4 in C-PCM water, in PySCF, 3 runs (20 atoms): 244 to 344 s each on 8 vCPUs (AMD EPYC, Intel Xeon).", "vibrations by B3LYP-D4 in C-PCM water, in PySCF, 5 runs (20 atoms): 312 to 514 s each on 16 vCPUs (AMD EPYC).", "def2-TZVPD single points in PySCF, in four functionals in SMD water, and in ωB97M-V also in C-PCM and a vacuum, 10 runs (3 to 20 atoms): 18 to 791 s each on 4 vCPUs (AMD EPYC, Intel Xeon).", "relaxation of the lowest candidates by B3LYP-D4 in C-PCM water, in PySCF, 5 runs (3 to 11 atoms): 17 to 180 s each on 4 vCPUs (AMD EPYC).", "vibrations by B3LYP-D4 in C-PCM water, in PySCF, 5 runs (3 to 11 atoms): 7 to 272 s each on 4 vCPUs (AMD EPYC, Intel Xeon).", "search by a learned potential (OrbMol-v2) plus a model of solvation, 3 runs (3 to 10 atoms): 10 to 220 s each on 4 vCPUs (AMD EPYC)."]}